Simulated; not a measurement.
{"formula": "KTlMgBr4", "space_group": "P2_1/m", "property": "electric field gradients and quadrupole couplings", "method": {"name": "r²SCAN+rVV10", "program": "dft", "known_error": "In our tests on 74 crystals, 83 quadrupole couplings of various elements lay typically 10% from the measured ones, and within 25% four times in five, though small ones can be far off."}, "notes": ["The gradients are for atoms at rest. Vzz is the tensor's principal value of largest size. A coupling is the size of eQVzz/h, for the isotope's tabulated quadrupole moment Q (Stone, IAEA, INDC(NDS)-0833, 2021). A site's number counts its element's sites in the structure's order.", "Spin–orbit coupling is left out, which can move the gradients at and beside Tl. In our tests it moved some heavy elements' by next to nothing, and Bi's in Bi₂Se₃ by over half.", "We haven't compared a gradient at Tl with measurement, so the known error doesn't cover it.", "The remaining notes are on the crystal's structure and ground state.", "Without spin–orbit coupling, the gap in r²SCAN+rVV10 of a halide of Tl or Pb is typically about 10% too narrow.", "With spin–orbit coupling a gap in r²SCAN+rVV10 is usually too narrow, so it needn't be nearer the real one than the gap without."], "caution": "Some of these results are doubtful; see the notes after them.", "values": {"sites": {"K": {"Vzz_1e21_V_per_m2": -0.82, "asymmetry": 0.95, "isotope": "39K", "quadrupole_coupling_size_MHz": 1.19, "highest_NQR_line_MHz": 0.68}, "Tl": {"Vzz_1e21_V_per_m2": -3.77, "asymmetry": 0.78}, "Mg": {"Vzz_1e21_V_per_m2": 0.46, "asymmetry": 0.5, "isotope": "25Mg", "quadrupole_coupling_size_MHz": 2.19, "highest_NQR_line_MHz": 0.629}, "Br1": {"Vzz_1e21_V_per_m2": 13.6, "asymmetry": 0.26, "Vzz_axis": "towards a neighbouring Mg", "isotope": "79Br", "quadrupole_coupling_size_MHz": 102, "highest_NQR_line_MHz": 51.5}, "Br2": {"Vzz_1e21_V_per_m2": 13.6, "asymmetry": 0.03, "Vzz_axis": "towards a neighbouring Mg", "isotope": "79Br", "quadrupole_coupling_size_MHz": 102, "highest_NQR_line_MHz": 50.9}, "Br3": {"Vzz_1e21_V_per_m2": 5.79, "asymmetry": 0.12, "Vzz_axis": "at 15° to its shortest bond (to Mg)", "isotope": "79Br", "quadrupole_coupling_size_MHz": 43.2, "highest_NQR_line_MHz": 21.7}}}, "structure": {"cell": {"a": 7.471, "b": 7.366, "c": 8.917, "beta": 108.15}, "sites": [["K", "2e", 0.2253, 0.25, 0.0583], ["Tl", "2e", 0.2591, 0.25, 0.5641], ["Mg", "2e", 0.775, 0.25, 0.2008], ["Br", "2e", 0.584, 0.25, 0.3825], ["Br", "2e", 0.5861, 0.25, 0.9172], ["Br", "4f", -0.0029, 0.0066, 0.7434]], "relaxed_in": "r²SCAN+rVV10", "starting_structure": "a calculated one from the Alexandria database"}, "ground_state": {"method": "r²SCAN+rVV10", "program": "dft", "energy_above_hull_meV_per_atom": 50, "magnetic_order": "none"}, "notes_on_the_results": {"notes": ["By Löwdin's projections, Br1's p orbital along the axis of Vzz holds 1.81 electrons, and the two across it 1.92 each on average; Br2's p orbital along the axis of Vzz holds 1.81 electrons, and the two across it 1.94 each on average; Br3's p orbital along the axis of Vzz holds 1.86 electrons, and the two across it 1.88 each on average. These counts move charge from anions to cations, so they compare only between sites with like neighbours, and to about 0.03 electron. In our tests an imbalance of under 0.2 electron followed the gradient poorly.", "Where the asymmetry is near 1, Vzz's sign and axis say little."]}, "run_times": {"this_property": ["r²SCAN+rVV10 single point with electric field gradients (14 atoms, 90 k-points): 13 s on 16 vCPUs (Intel Xeon).", "r²SCAN+rVV10 single point (14 atoms, 90 k-points): 14 s on 16 vCPUs (Intel Xeon).", "Together these used 7.2 vCPU-minutes."]}}